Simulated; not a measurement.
{"formula": "Cr2Rh3Ir3", "space_group": "Pm", "property": "orbital make-up of the electronic states", "method": {"name": "r²SCAN, with Löwdin's projections of the states", "program": "our DFT code", "known_error": "In our tests on 61 crystals, our DFT code and VASP agreed within 0.05 eV on a centre and 1 point on a share nine times in ten, but another choice of orbitals often changes a share by 10 to 60% of itself, and typically moves a centre by 0.1 eV, or by 0.3 for an early metal's d and 0.7 for a metal's p."}, "notes": ["Our DFT code projects the states on free atoms' orbitals, made orthogonal by Löwdin's method, and our own script averages over energy, so counts and shares are approximate.", "A shell's centre is the mean energy of the middle 80% of its filled states, over all its element's atoms, and its marks are the means around their 10% and 90% points. Its count includes its share of the bonds, so a formally empty shell has one too.", "Energies are from the Fermi level, and states are counted down to −12 eV, or −17 for Cr 3d. A shell may have gaps between its marks, so its centre is a mean and needn't be a level. Weight in a distant band can pull a mark far out, and the centre too.", "Densities of states are of both spins, and are converged to about 5%, except beside narrow peaks and in dips. Those at the Fermi level are averaged over about 0.1 eV, so beside a steep edge they take in its tail.", "The rest of the states lies in shells that aren't named, such as most elements' outer s, or in no orbital, as between the atoms. Most metals' empty p shells aren't projected on, so their neighbours' counts and shares take in part of that weight.", "These states are calculated without spin–orbit coupling, which would split Ir 5d.", "The remaining notes are on the crystal's structure and ground state.", "r²SCAN puts the magnetic metals Cr, Fe and Co too low in energy beside many of their compounds, so one that has been made can seem unstable, most of all where that element is among its competing phases.", "r²SCAN can give a metal moments that are too large, or that the real one lacks, and can choose the wrong order."], "caution": "The crystal's structure or ground state is in some doubt; see the notes after the results.", "structure": {"cell": {"a": 5.393, "b": 4.303, "c": 5.404, "beta": 119.82}, "sites": [["Cr", "1a", 0, 0, 0], ["Cr", "1b", 0.3354, 0.5, 0.672], ["Rh", "1a", 0.0035, 0, 0.5032], ["Rh", "1a", 0.4988, 0, 0.5044], ["Rh", "1b", 0.8367, 0.5, 0.1686], ["Ir", "1a", 0.5, 0, 0.9993], ["Ir", "1b", 0.3314, 0.5, 0.1684], ["Ir", "1b", 0.8356, 0.5, 0.6723]], "relaxed_in": "r²SCAN", "starting_structure": "a calculated one from the Open Quantum Materials Database"}, "values": {"filled_shells": {"Cr 3d": {"electrons_per_atom": 5.0, "centre_eV": -2.5, "lower_mark_eV": -5.5, "upper_mark_eV": -0.6}, "Rh 4d": {"electrons_per_atom": 8.2, "centre_eV": -3.39, "lower_mark_eV": -5.9, "upper_mark_eV": -1.0}, "Ir 5d": {"electrons_per_atom": 7.8, "centre_eV": -3.73, "lower_mark_eV": -6.1, "upper_mark_eV": -1.0}}, "states_at_the_fermi_level_per_eV_per_atom": 0.9, "mean_states_per_eV_per_atom_in_ranges_from_the_fermi_level": {"−1.5 to 0 eV": 0.98, "−0.3 to 0 eV": 0.88, "0 to 0.3 eV": 0.98, "0 to 1.5 eV": 0.98}, "shares_at_the_fermi_level_percent": {"Rh 4d": 33, "Ir 5d": 31, "Cr 3d": 30, "the rest": 6}, "states_at_the_fermi_level_per_eV_per_atom_of_its_element": {"Cr 3d": 1.06, "Rh 4d": 0.79, "Ir 5d": 0.75}}, "ground_state": {"method": "r²SCAN", "program": "our DFT code", "energy_above_hull_meV_per_atom": 33, "magnetic_order": "antiferromagnetic", "kind_of_order_is_decided_in_this_method": false}, "notes_on_the_results": {"notes": ["Within 1.5 eV of the Fermi level the density of states, per eV and atom and averaged over about 0.1 eV, is highest (1.35) at −1.20 eV. Within 1.5 eV of the Fermi level it is lowest (0.47) at +1.30 eV.", "The remaining notes are on the crystal's structure and ground state.", "Another structure of this formula, one from our own calculations in space group Amm2, lies 7 meV per atom below the crystal.", "The magnetic order is undecided, since the lowest states are too close to rank with confidence.", "In its magnetic order, a distortion shifts atoms by up to 0.02 Å, which is averaged out in the structure that is given."]}, "run_times": {"this_property": ["Our DFT code, r²SCAN single point with density of states (16 atoms, 256 k-points, 1,568-point k-mesh for the density of states, spin-polarised): 12 min on 16 vCPUs (AMD EPYC)."]}}